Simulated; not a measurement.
{"material": "amorphous SiO₂/largely crystalline HfO₂ with an oxide layer of 50% Be and 50% V", "family": "dipole layers between amorphous silica and largely crystalline hafnia", "design": {"dopant": "V", "codopant": "Be", "share": 50}, "added_cations_1e14_per_cm2": {"Be": 3.63, "V": 3.63}, "method": "Learned potentials made this structure. NEP89 quenched the two films, and PET-MAD relaxed them, and then, with every mass set to 25 u, melted the middle of the stack at 5000 K, held it at 3200 K for 4.5 ps, cooled it to 1400 K in 9 ps and then to 100 K, and relaxed it. r²SCAN at 500 eV (PAW, Γ point, dipole correction) then relaxed it for up to 12 steps, towards 0.12 eV/Å. Atoms tagged 0 stayed where the potentials put them, and those tagged 2 moved as one body. The undoped stacks' and crystalline oxides' values were calculated beforehand in the DFT code, with the same PAW files. A threshold shift is the vacuum step of a blank, which is the same stack with a layer of HfO₂, less this stack's.", "check_against_measurements": "This method missed its check: for six elements, differences between mean shifts were 0.32 V off, where 0.25 was allowed and predicting no change gives 0.44. That supports a large change's direction, and not its size. The other quantities are unchecked. No measured shift was compared for Be. No measured shift was compared for V.", "limits": "There is no silicon channel, gate metal or fixed charge, and the layer was put at the interface by hand. The potentials have no explicit long-range electrostatics. PET-MAD's energies favour large dipoles more than r²SCAN's do, so it probably exaggerates differences between layers. The slab's free faces can set its gap. The melt's height is fixed by an assumed volume for each oxide, which the added thickness mostly repeats.", "note": "This is one small glass. Its step scatters from glass to glass by 0.6 to 1.2 V, depending on the layer, so only the mean of many is a prediction. A state's shares are as the DFT code divides it among the atoms, and another division would give other shares.", "zero_of_the_shifts": "The blank only adds HfO₂ to HfO₂, which should shift nothing, yet its vacuum step lies 0.26 ± 0.05 V from that of the stack with no layer, for an unknown cause. So the zero of these shifts is unsure by about that much, and those from the blank were mostly more negative than the measured ones.", "threshold_shift_of_all_cells_V": {"mean": 0.004, "standard_error": 0.084, "cells": 123, "mean_from_the_stack_with_no_layer": 0.261}, "r2SCAN": {"vacuum_step_hafnia_less_silica_eV": -1.845, "slab_gap_eV": 2.258, "highest_filled_state_shares": {"O": 0.93, "Si": 0.04, "Hf": 0.0, "V": 0.01, "Be": 0.02}, "lowest_empty_state_shares": {"O": 0.25, "Si": 0.01, "Hf": 0.02, "V": 0.72, "Be": 0.0}, "threshold_shift_V": 0.227, "largest_force_left_eV_per_angstrom": 0.098, "dopants": {"Be": {"effective_coordination_number": 3.23, "oxygen_bond_angstrom": 1.569, "share_of_its_oxygens_on_Si": 0.67, "share_of_its_oxygens_on_Hf": 0.25}, "V": {"effective_coordination_number": 3.58, "oxygen_bond_angstrom": 1.716, "share_of_its_oxygens_on_Si": 0.29, "share_of_its_oxygens_on_Hf": 0.53}}, "Si_O_Si_bridges": 43, "oxygens_on_one_Si": 10, "O_O_bonds": 0}, "structure_from_the_learned_potentials": {"cell_angstrom": [10.5, 10.5, 29.0], "elements": "O O O O O O Si Si O Si Si O Si Si O O O Si O O O O O Si O Si O O O O O O Si O O Si Si Si O Si O O O O Si O O O Si O O Si Si Si O Si O O O Si O Si O O O Si O O O Si O O O Hf O Hf O O Hf O O O O O Hf Hf O O O O O O Hf O Hf O O O O Hf O O O O O O Hf Hf Hf Hf O O Hf O O O Hf Hf O O O Hf O O O Hf Hf Hf O Hf O O O Hf Hf O O Hf O O O O O Hf O V O Be O Be O V O O O O O Be O O Be V O O V O", "tags": "0100101101011100000011111000011001011101100101010000111000100011111111112112211222121222121121121111222111121211222221222121222221211211121121111111111111111111111111", "positions_angstrom": [[6.141, 8.973, 7.468], [9.929, 3.754, 12.767], [9.391, 1.949, 9.228], [10.166, 5.298, 6.422], [1.114, 6.081, 12.117], [6.963, 2.756, 8.58], [8.346, 3.204, 9.328], [2.07, 8.817, 13.049], [1.742, 6.793, 5.65], [4.292, 8.692, 10.675], [8.683, 5.002, 7.028], [8.894, 0.45, 11.334], [8.402, 3.651, 12.423], [5.074, 8.485, 15.527], [5.403, 3.307, 6.623], [3.148, 7.397, 7.827], [1.824, 9.548, 8.151], [3.17, 6.574, 6.422], [3.683, 3.306, 8.6], [4.172, 9.455, 9.217], [5.63, 9.271, 11.398], [7.806, 2.252, 13.058], [9.213, 6.912, 11.5], [3.717, 3.618, 10.178], [4.481, 7.086, 10.402], [0.199, 6.823, 6.172], [8.494, 9.266, 6.744], [4.538, 7.1, 5.694], [6.724, 8.22, 5.173], [3.44, 2.227, 10.953], [3.679, 5.691, 12.927], [7.877, 6.436, 6.807], [0.592, 8.653, 8.738], [2.597, 4.741, 10.526], [10.077, 9.801, 9.221], [9.039, 0.423, 9.712], [0.27, 7.306, 11.494], [6.299, 8.998, 12.843], [7.638, 0.006, 8.982], [7.735, 6.423, 11.937], [5.108, 8.935, 13.948], [3.407, 5.007, 6.674], [8.854, 4.558, 8.601], [2.761, 1.301, 16.112], [5.357, 8.448, 6.111], [7.686, 5.062, 12.826], [4.016, 9.436, 6.453], [2.574, 7.719, 14.061], [8.147, 7.855, 5.962], [7.968, 3.675, 6.343], [6.979, 1.038, 6.635], [7.304, 10.127, 7.456], [2.633, 2.128, 12.337], [5.443, 5.804, 10.07], [7.31, 10.174, 13.258], [4.506, 4.257, 7.589], [0.11, 7.644, 7.574], [5.345, 5.358, 8.503], [7.054, 7.574, 12.845], [3.329, 9.028, 7.901], [9.567, 7.525, 5.194], [6.842, 2.643, 6.971], [8.067, 3.517, 10.85], [9.666, 0.57, 13.962], [3.051, 8.98, 11.71], [8.412, 0.762, 12.848], [5.06, 4.356, 10.743], [0.567, 8.583, 12.459], [6.919, 6.229, 10.544], [2.43, 5.175, 12.091], [0.827, 7.682, 10.016], [1.134, 1.51, 12.289], [10.311, 3.56, 23.825], [10.28, 9.165, 18.387], [1.516, 10.473, 18.225], [10.309, 10.251, 22.3], [5.06, 9.132, 22.013], [6.694, 5.216, 20.153], [5.01, 6.691, 19.691], [5.059, 6.41, 21.814], [5.06, 3.881, 22.004], [6.808, 3.561, 23.823], [1.57, 5.268, 18.332], [8.559, 9.136, 22.007], [5.086, 1.424, 19.643], [6.809, 4.999, 22.294], [10.312, 6.367, 23.765], [10.307, 1.117, 23.777], [5.591, 0.38, 17.947], [1.559, 9.131, 22.008], [10.337, 5.279, 20.187], [10.4, 1.467, 16.575], [1.559, 7.658, 23.397], [3.458, 0.013, 19.943], [3.259, 3.988, 18.473], [8.56, 3.886, 22.011], [6.804, 7.735, 19.856], [8.54, 10.468, 18.222], [7.773, 1.28, 16.059], [3.159, 9.154, 18.331], [5.067, 1.16, 21.816], [8.56, 6.413, 21.811], [3.306, 8.807, 23.827], [6.764, 0.038, 20.179], [3.24, 7.8, 19.936], [4.968, 8.194, 18.253], [5.963, 1.902, 16.53], [1.56, 2.412, 23.402], [8.516, 6.6, 19.662], [5.059, 7.66, 23.4], [1.522, 7.997, 18.065], [3.558, 1.493, 13.47], [10.312, 4.997, 22.294], [3.31, 6.364, 23.769], [1.564, 6.408, 21.811], [10.308, 8.808, 23.824], [3.309, 10.245, 22.299], [6.854, 9.108, 18.237], [6.809, 6.367, 23.768], [6.81, 8.809, 23.826], [8.561, 1.166, 21.816], [1.534, 1.343, 19.652], [1.561, 3.879, 22.007], [1.578, 2.735, 18.065], [3.311, 3.558, 23.824], [3.31, 4.997, 22.294], [8.559, 7.663, 23.396], [5.061, 2.413, 23.398], [3.312, 1.116, 23.768], [8.517, 1.2, 19.765], [1.556, 1.159, 21.819], [8.586, 7.911, 18.106], [0.08, 4.067, 16.415], [6.81, 10.251, 22.301], [10.393, 4.112, 18.489], [10.319, 10.471, 20.151], [4.748, 5.471, 17.935], [8.56, 2.413, 23.403], [3.405, 5.244, 20.14], [10.148, 2.472, 19.632], [6.814, 1.118, 23.776], [2.743, 3.938, 16.208], [5.148, 0.815, 15.165], [1.526, 6.697, 19.726], [8.486, 4.793, 18.504], [5.563, 5.458, 16.322], [10.276, 7.763, 19.916], [0.657, 3.049, 13.128], [7.065, 2.585, 19.411], [7.318, 4.105, 19.286], [3.247, 2.53, 19.945], [3.473, 0.44, 14.965], [2.12, 3.678, 12.76], [9.847, 9.454, 16.282], [5.784, 3.839, 15.792], [4.837, 2.754, 18.043], [4.708, 6.825, 15.324], [0.79, 0.84, 13.69], [1.911, 10.179, 13.996], [6.994, 6.033, 16.592], [3.627, 6.673, 14.055], [9.331, 0.49, 15.847], [1.011, 2.328, 14.54], [6.457, 8.798, 16.254], [1.358, 2.999, 16.127], [3.748, 9.306, 16.123]]}, "structure_after_r2SCAN": {"cell_angstrom": [10.5, 10.5, 29.0], "elements": "O O O O O O Si Si O Si Si O Si Si O O O Si O O O O O Si O Si O O O O O O Si O O Si Si Si O Si O O O O Si O O O Si O O Si Si Si O Si O O O Si O Si O O O Si O O O Si O O O Hf O Hf O O Hf O O O O O Hf Hf O O O O O O Hf O Hf O O O O Hf O O O O O O Hf Hf Hf Hf O O Hf O O O Hf Hf O O O Hf O O O Hf Hf Hf O Hf O O O Hf Hf O O Hf O O O O O Hf O V O Be O Be O V O O O O O Be O O Be V O O V O", "tags": "0100101101011100000011111000011001011101100101010000111000100011111111112112211222121222121121121111222111121211222221222121222221211211121121111111111111111111111111", "positions_angstrom": [[6.141, 8.973, 7.468], [9.924, 3.703, 12.7], [9.391, 1.949, 9.228], [10.166, 5.298, 6.422], [1.077, 6.029, 12.088], [6.963, 2.756, 8.58], [8.343, 3.202, 9.324], [2.043, 8.76, 13.019], [1.742, 6.793, 5.65], [4.273, 8.671, 10.665], [8.683, 5.002, 7.028], [8.866, 0.427, 11.325], [8.383, 3.622, 12.406], [5.006, 8.366, 15.505], [5.403, 3.307, 6.623], [3.148, 7.397, 7.827], [1.824, 9.548, 8.151], [3.17, 6.574, 6.422], [3.683, 3.306, 8.6], [4.172, 9.455, 9.217], [5.604, 9.243, 11.4], [7.801, 2.226, 13.055], [9.188, 6.884, 11.476], [3.707, 3.586, 10.178], [4.451, 7.065, 10.398], [0.199, 6.823, 6.172], [8.494, 9.266, 6.744], [4.538, 7.1, 5.694], [6.724, 8.22, 5.173], [3.443, 2.19, 10.95], [3.635, 5.617, 12.912], [7.877, 6.436, 6.807], [0.592, 8.653, 8.738], [2.56, 4.68, 10.518], [10.077, 9.801, 9.221], [9.036, 0.421, 9.708], [0.246, 7.264, 11.469], [6.263, 8.966, 12.844], [7.638, 0.006, 8.982], [7.718, 6.402, 11.94], [5.062, 8.876, 13.944], [3.407, 5.007, 6.674], [8.854, 4.558, 8.601], [2.645, 1.153, 16.077], [5.357, 8.448, 6.111], [7.689, 5.041, 12.83], [4.016, 9.436, 6.453], [2.537, 7.66, 14.032], [8.147, 7.855, 5.962], [7.968, 3.675, 6.343], [6.979, 1.038, 6.635], [7.304, 10.127, 7.456], [2.619, 2.065, 12.318], [5.42, 5.789, 10.074], [7.247, 10.164, 13.257], [4.506, 4.257, 7.589], [0.11, 7.644, 7.574], [5.345, 5.358, 8.503], [7.044, 7.556, 12.852], [3.329, 9.028, 7.901], [9.567, 7.525, 5.194], [6.842, 2.643, 6.971], [8.022, 3.502, 10.841], [9.628, 0.457, 13.922], [3.026, 8.953, 11.694], [8.373, 0.724, 12.835], [5.035, 4.343, 10.744], [0.538, 8.533, 12.441], [6.89, 6.215, 10.559], [2.383, 5.109, 12.077], [0.82, 7.664, 10.005], [1.122, 1.439, 12.25], [10.191, 3.334, 23.785], [10.171, 8.937, 18.337], [1.407, 10.263, 18.186], [10.189, 10.025, 22.259], [4.94, 8.906, 21.972], [6.572, 4.977, 20.108], [4.891, 6.488, 19.653], [4.939, 6.184, 21.773], [4.94, 3.655, 21.963], [6.688, 3.335, 23.782], [1.443, 5.061, 18.304], [8.439, 8.91, 21.967], [4.954, 1.211, 19.608], [6.689, 4.773, 22.253], [10.192, 6.141, 23.725], [10.187, 0.891, 23.736], [5.516, 0.211, 17.92], [1.439, 8.905, 21.968], [10.216, 5.056, 20.154], [10.395, 1.232, 16.496], [1.439, 7.432, 23.356], [3.357, -0.205, 19.886], [3.135, 3.779, 18.439], [8.44, 3.66, 21.97], [6.691, 7.512, 19.828], [8.448, 10.267, 18.166], [7.754, 1.152, 16.04], [3.046, 8.943, 18.274], [4.947, 0.934, 21.775], [8.44, 6.187, 21.77], [3.186, 8.581, 23.787], [6.657, -0.178, 20.141], [3.125, 7.592, 19.89], [4.867, 7.998, 18.221], [5.95, 1.773, 16.575], [1.44, 2.186, 23.361], [8.402, 6.379, 19.624], [4.939, 7.434, 23.359], [1.413, 7.781, 18.019], [3.532, 1.432, 13.468], [10.192, 4.771, 22.253], [3.19, 6.138, 23.728], [1.444, 6.182, 21.77], [10.188, 8.582, 23.784], [3.189, 10.019, 22.258], [6.754, 8.91, 18.223], [6.689, 6.141, 23.728], [6.69, 8.583, 23.785], [8.441, 0.94, 21.776], [1.412, 1.126, 19.606], [1.441, 3.653, 21.966], [1.462, 2.533, 18.036], [3.191, 3.332, 23.784], [3.19, 4.771, 22.254], [8.439, 7.437, 23.355], [4.941, 2.187, 23.358], [3.192, 0.89, 23.728], [8.41, 0.975, 19.723], [1.436, 0.933, 21.778], [8.475, 7.708, 18.087], [-0.044, 3.86, 16.389], [6.69, 10.025, 22.26], [10.277, 3.903, 18.442], [10.199, 10.244, 20.11], [4.603, 5.294, 17.889], [8.44, 2.187, 23.362], [3.288, 5.031, 20.104], [10.03, 2.245, 19.569], [6.694, 0.892, 23.736], [2.637, 3.77, 16.206], [5.097, 0.742, 15.199], [1.412, 6.486, 19.688], [8.374, 4.595, 18.457], [5.458, 5.322, 16.31], [10.163, 7.543, 19.877], [0.627, 2.968, 13.075], [6.993, 2.369, 19.288], [7.2, 3.894, 19.21], [3.112, 2.309, 19.914], [3.432, 0.355, 14.932], [2.09, 3.608, 12.75], [9.753, 9.242, 16.236], [5.732, 3.704, 15.819], [4.742, 2.586, 18.053], [4.637, 6.715, 15.294], [0.746, 0.757, 13.648], [1.874, 10.111, 13.971], [6.865, 5.926, 16.647], [3.574, 6.604, 14.028], [9.271, 0.293, 15.805], [0.93, 2.227, 14.484], [6.389, 8.658, 16.237], [1.258, 2.815, 16.097], [3.692, 9.187, 16.114]]}, "run_times": ["melt and quench of 2 cells with the learned potential PET-MAD, 64 runs (166 atoms): 1,975 to 5,824 s each on 4 vCPUs (AMD EPYC, Intel Xeon).", "r²SCAN relaxation, 127 runs (166 atoms): 112 to 1,187 s each on 16 vCPUs (AMD EPYC, Intel Xeon).", "HSE06 single point, 4 runs (166 atoms): 580 to 856 s each on 16 vCPUs (AMD EPYC, Intel Xeon)."]}